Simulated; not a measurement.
{"formula": "KMnCrF6", "space_group": "P-31c", "property": "Bader charges", "method": {"name": "r²SCAN+U (U = 1.7 eV on Mn and 1 eV on Cr), with Bader's analysis of the density", "program": "our DFT code", "known_error": "In our tests on over 100 crystals, our DFT code's and VASP's mean charges of an element differed by 0.01 e in the median, and by about 0.3 e at most, in perchlorates, where our DFT code's match a calculation with all the electrons."}, "notes": ["A Bader charge is not an oxidation state: in a salt it's usually smaller, and in an alloy it also counts how the atoms share the space.", "Our own script averages the atoms' charges, and gives any maximum of the density on a bond between two like atoms of a non-metal or metalloid to those atoms.", "The remaining notes are on the crystal's structure and ground state.", "In our tests on five chlorides and bromides, the gap in r²SCAN with a U was up to 1.5 eV too narrow. We have tested no fluoride, whose gap may be several eV too narrow.", "r²SCAN+U can choose the wrong magnetic order, or give one to a crystal that really has none."], "caution": "The crystal's structure or ground state is in some doubt; see the notes after the results.", "values": {"mean_charges_e": {"K": 0.92, "Mn": 1.65, "Cr": 2.05, "F": -0.77}, "mean_basin_volumes_Å3": {"K": 20.6, "Mn": 10.4, "Cr": 7.5, "F": 16.3}}, "structure": {"cell": {"a": 5.43, "c": 11.156}, "sites": [["K", "2b", 0, 0, 0], ["Mn", "2c", "1/3", "2/3", 0.25], ["Cr", "2d", "2/3", "1/3", 0.25], ["F", "12i", 0.0284, 0.3861, 0.6541]], "relaxed_in": "r²SCAN+U (U = 1.7 eV on Mn and 1 eV on Cr)", "starting_structure": "a calculated one from the Alexandria database"}, "ground_state": {"method": "r²SCAN+U", "program": "our DFT code", "energy_above_hull_meV_per_atom": 10, "magnetic_order": "ferromagnetic", "kind_of_order_is_decided_in_this_method": false}, "notes_on_the_results": {"notes": ["The basins leave out 4% of the cell, where the density is under 0.001 electrons per bohr³.", "The remaining notes are on the crystal's structure and ground state.", "The crystal lies 10 meV per atom above another structure of this formula, one from our own calculations in space group F-43m.", "The magnetic order is undecided, since the lowest states are too close to rank with confidence."]}, "run_times": {"this_property": ["Our DFT code, r²SCAN+U single point with Bader charges (18 atoms, 196 k-points, spin-polarised): 34 s on 16 vCPUs (Intel Xeon)."]}}